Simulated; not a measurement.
{"formula": "TlAgFeCl5", "space_group": "C2/c", "property": "altermagnetism and spin splitting", "method": {"name": "r²SCAN+U+rVV10 (U = 2.5 eV on Fe)", "program": "dft", "known_error": "Its classing of a given order agreed with a second analysis for all 137 antiferromagnets in our tests, so it is as sure as the calculated order and structure."}, "notes": ["These values belong to the calculated collinear order, which may well not be the real one, and another order would have others.", "The values leave out spin–orbit coupling.", "The remaining notes are on the crystal's structure and ground state.", "In our tests on five chlorides and bromides, the gap in r²SCAN with a U was up to 1.5 eV too narrow.", "r²SCAN+U+rVV10 can choose the wrong magnetic order, or give one to a crystal that really has none."], "values": {"is_altermagnet": false, "largest_spin_moment_within_a_sphere_μB": 3.87}, "structure": {"cell": {"a": 8.967, "b": 12.183, "c": 8.688, "beta": 111.7}, "sites": [["Tl", "4e", 0, 0.3358, 0.25], ["Ag", "4a", 0, 0, 0], ["Fe", "4e", 0, 0.673, 0.25], ["Cl", "4e", 0, 0.0892, 0.25], ["Cl", "8f", 0.1268, 0.2209, 0.6308], ["Cl", "8f", 0.1678, 0.4293, 0.9499]], "relaxed_in": "r²SCAN+U+rVV10 (U = 2.5 eV on Fe)", "starting_structure": "a calculated one from the Alexandria database"}, "ground_state": {"method": "r²SCAN+U+rVV10", "program": "dft", "energy_above_hull_meV_per_atom": 33, "magnetic_order": "antiferromagnetic"}, "notes_on_the_results": {"notes": ["In the calculated order, spins are parallel out to 5.30 Å, and opposed in half of the Fe–Fe pairs at 6.05 Å and in all at 7.54 Å. The real crystal's pattern can be another.", "It isn't an altermagnet, since a translation takes one spin's atoms to the other's, which makes the two spins' bands the same at every k-point. None of the orders that were searched is one."]}}